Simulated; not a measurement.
{"material": "anatase TiO₂ with 1 Sc for Ti and 1 Sb for Ti in 8 formula units, in the lowest arrangement found, stress-free", "wanted": "its permittivity, soft modes and gap, as a capacitor's dielectric", "series": ["anatase TiO₂ with 1 M for Ti and 1 Sb for Ti in 8 formula units, in the lowest arrangement found, stress-free: M changes", "anatase TiO₂ with 1 Sc for Ti in 8 formula units, made neutral, in the lowest arrangement found, stress-free: what makes it neutral changes", "anatase TiO₂ with 1 Sc for Ti and 1 M for Ti in 8 formula units, in the lowest arrangement found, stress-free: M changes", "anatase TiO₂ with n times 1 Sc for Ti and 1 Sb for Ti, in the lowest arrangement found, stress-free: the share changes"], "method": "Plane-wave PAW DFT in VASP 6.6.1 (a patched build, r10), at 0 K and without spin, in a neutral periodic cell, Ti₆ScSbO₁₆. It has a cutoff of 600 eV, mostly the GW potentials, a correction for Pulay stress, and 8 k-points, moved a quarter of a step off Γ. The learned potential PET-MAD relaxed all 3 distinct arrangements of the added and missing atoms. It then searched for distortions from 40 shaken starts, and PBEsol relaxed its lowest 3 minima and went on from the lowest. Each functional relaxed the atoms and the lattice itself, and went on downhill wherever a vibration at Γ was unstable, alone or with a strain, whose stiffness was taken from the learned potential. So only distortions with this cell's period were tried. Force constants are by central differences: along all 69 directions in PBEsol, and along the soft and polar ones (15 in r²SCAN+rVV10 and 15 in the LDA) in the others, with PBEsol's between the rest. Optical permittivities and Born charges are by perturbation theory, which VASP doesn't have for meta-GGAs. So each permittivity that is labelled r²SCAN+rVV10 has that functional's structure and forces, but PBEsol's optical part and Born charges on that structure. For fields of 1 MV/cm, the atoms are relaxed at fixed strain under the field's forces on their zero-field Born charges, with the symmetry that the field leaves. Gaps are on a finer mesh through Γ. A hybrid's is for the r²SCAN+rVV10 structure, as PBEsol's gap there plus the hybrid's change from it on a coarse mesh. The dielectric-dependent hybrid is PBE0 with its share of exact exchange set to 1 over PBEsol's mean optical permittivity there.", "definitions": "Permittivities are relative and at fixed strain, for one domain with classical ions at 0 K, and have no part from moving walls, hopping defects or carriers. a, b and c are the conventional axes of the ideal anatase structure, as this cell deforms them. Where it shears them, values along a, b and c are along the three perpendicular directions that lie nearest to them. A mean is a third of the trace. A numerical range is for every force constant being 0.1 eV/Å² stiffer or softer, and a permittivity is given as over a value where a direction that carries a dipole is too flat to resolve. The permittivity between two fields is the change in electric displacement over the change in field, each applied to the relaxed cell. An axis's soft mode is the lowest transverse vibration that gives at least a tenth of the ions' permittivity along it, or else the one that gives most. Where several give about a tenth, a slight change in the forces can change which that is. A negative frequency is an imaginary one. A polar distortion is one that allows a polarisation which the ions on their ideal sites wouldn't, and may be only a dopant's off-centring. Shifts are from the nearest ideal sites, less the anions' mean shift. Their polarisation has no part from the electrons, and includes that of the atoms that move around a dopant or vacancy, which isn't ferroelectricity. Space groups hold within 0.012 Å, and coordinations are Hoppe's effective ones. A cell's framework is the bonds of the cations on Ti's sites, up to 1.3 times each one's mean length. The cell counts as its phase while it keeps most of the ideal framework's bonds, gains few others, and keeps roughly its shape, so it may be tilted, distorted, or rebuilt around a dopant.", "known_errors": ["Against measurements, where the first method is judged by marks that were set beforehand. In these checks alone, a cell with any polar distortion counts as having a 1/ε of 0, since none of the measured crystals is ferroelectric.", "1/ε of rutile, anatase, SnO₂ and GeO₂ at room temperature, in r²SCAN+rVV10, PBEsol and the LDA: 7 values are off by a mean 27%, 31% and 21%, or with signs −23%, −31% and −19% (mark 20%). That misses.", "1/ε of rutile, titanates and BaZrO₃ under 50 K, in r²SCAN+rVV10, PBEsol and the LDA: 6 values are off by a mean 32%, 49% and 31%, or with signs −27%, −49% and −2.7% (mark 20%). That misses.", "1/ε between undoped oxides or their axes, in r²SCAN+rVV10, PBEsol and the LDA: 20 changes are off by 23%, 24% and 26% of their mean size (mark 50%); the sign is right in 20, 20 and 20 of 20 (mark 80%). That passes. Scored again afterwards, with each polar cell's own permittivity: 20 changes are off by 24%, 26% and 26% of their mean size; the sign is right in 20, 19 and 20 of 20.", "1/ε with doping or alloying, in rutile, perovskites and MgO, where Al in rutile has only a sign, in r²SCAN+rVV10, PBEsol and the LDA: 7 changes are off by 132%, 122% and 136% of their mean size (mark 50%); the sign is right in 8, 5 and 7 of 10 (mark 80%). That misses. Scored again afterwards, with each polar cell's own permittivity: 7 changes are off by 62%, 72% and 63% of their mean size; the sign is right in 8, 6 and 7 of 10.", "SrTiO₃'s permittivity between ±1 MV/cm at room temperature, from a fit that is probably extrapolated, and which of two directions in rutile a field lowers more, in r²SCAN+rVV10, PBEsol and the LDA: 1 value is off by 39%, 54% and 17%, or with signs 39%, 54% and 17% (mark 30%); the sign is right in 1, 1 and 1 of 1 (mark 100%). That misses.", "Undoped oxides' soft modes at room temperature, in r²SCAN+rVV10, PBEsol and the LDA: 11 values are off by a mean 17%, 27% and 15%, or with signs −14%, −27% and −9% (mark 15%). That misses.", "Undoped oxides' lattice constants at room temperature, in r²SCAN+rVV10, PBEsol and the LDA: 12 values are off by a mean 0.2%, 0.3% and 1.2%, or with signs −0.2%, −0.3% and −1.2% (mark 0.5%). That passes.", "Undoped oxides' optical permittivity, which for the first method is PBEsol's on its structure, in r²SCAN+rVV10, PBEsol and the LDA: 7 values are off by a mean 15%, 16% and 15%, or with signs 15%, 16% and 15% (mark 10%). That misses.", "Undoped oxides' gaps, mostly optical ones, in HSE06, the dielectric-dependent hybrid, r²SCAN+rVV10, PBEsol and the LDA: 18 values are off by a mean 8%, 6%, 29%, 42% and 40%, or with signs −2.6%, 3.0%, −29%, −42% and −40% (mark 10%); 11 changes are off by 38%, 20%, 38%, 48% and 43% of their mean size (mark 50%); the sign is right in 10, 11, 10, 9 and 10 of 11 (mark 80%). That passes.", "A ferroelectric cell's permittivity is that of one frozen domain. So a dopant or strain that makes it more polar can lower it here, and yet raise it at room temperature, by bringing the Curie point nearer. No such permittivity has a check against measurements.", "A finer k-mesh moved a soft mode's force constant by up to 0.1 eV/Å² in rutile, anatase and SrTiO₃, which is about 3% of a permittivity of 100, and 30% of one of 1,000. Equivalent axes can differ by as much. Four cases were repeated whole on finer meshes, which moved their gaps by under 1%.", "In the first 63 repeats in Quantum ESPRESSO, with other potentials, PBEsol's 1/ε differed by a median 3%. Soft crystals differed more: KTaO₃'s permittivity was about 330 here and 2,500 there, and BaO's 109 and 75.", "A doped cell is one arrangement, and not an average over them. So the arrangement, and the cell's shape, can decide the sign of a change, and of a trend with the share.", "The learned potential slightly favours polar forms. Of the first 135 cells that were searched again from another seed, two ended lower, by 1 and 4 meV per formula unit. "], "doubts": ["Some of these results are doubtful; see the notes after them."], "optical_permittivity_along_a_b_c": {"LDA": [6.06, 5.95, 5.61]}, "its_share_of_the_ions'_permittivity": {"r²SCAN+rVV10": [0.62, 0.27, 0.18], "LDA": [0.29, 0.16, 0.11]}, "gap_eV": {"r²SCAN+rVV10": 2.63, "LDA": 2.22, "HSE06": 3.82, "dielectric-dependent hybrid": 3.8}, "dielectric-dependent_hybrid's_share_of_exact_exchange": 0.17, "space_group": {"r²SCAN+rVV10": "Cm, whose arrangement is itself polar", "PBEsol": "Cm, whose arrangement is itself polar", "LDA": "Cm, whose arrangement is itself polar"}, "a_b_c_A": {"r²SCAN+rVV10": [3.812, 3.815, 9.723], "LDA": [3.78, 3.784, 9.669]}, "angles_deg": {"r²SCAN+rVV10": [90.1, 90.0, 90.0], "LDA": [90.1, 90.0, 90.0]}, "volume_per_formula_unit_A3": {"r²SCAN+rVV10": 35.35, "LDA": 34.57}, "polarisation_of_the_ions'_shifts_by_formal_charges_uC_per_cm2": {"r²SCAN+rVV10": 1.7, "LDA": 1.8}, "what_explains_them_in_r²SCAN+rVV10": {"by_element": {"Ti": {"shortest_bond_A": 1.895, "coordination": 5.9, "largest_shift_A": 0.09}, "Sc": {"shortest_bond_A": 2.026, "coordination": 5.9, "largest_shift_A": 0.06}, "Sb": {"shortest_bond_A": 1.958, "coordination": 6.0, "largest_shift_A": 0.04}, "O": {"largest_shift_A": 0.13}}, "framework's_bonds": {"ideal": 48, "lost": 0, "new": 0}, "valence_edge": {"elements'_shares": {"O": 0.98}}, "conduction_edge": {"elements'_shares": {"Ti": 0.98}}}, "r²SCAN+rVV10_structure": {"cell_A": [[3.812, 3.815, -0.004], [3.812, -3.815, 0.004], [0.0, 0.011, -9.723]], "fractional_positions": {"Ti": "0.0030 0.4970 0.5071; 0.2503 0.2497 0.2498; 0.0052 0.0074 0.9925; 0.2513 0.7503 0.7516; 0.7497 0.2487 0.7516; 0.4926 0.4948 0.9925", "Sc": "0.4966 0.0034 0.5055", "Sb": "0.7509 0.7491 0.2459", "O": "0.0023 0.4977 0.2862; 0.0015 0.4985 0.7147; 0.9996 0.9992 0.7950; 0.4983 0.0017 0.2836; 0.2500 0.2500 0.0404; 0.2397 0.2603 0.4470; 0.4992 0.0008 0.7212; 0.0030 0.0028 0.2026; 0.2417 0.7411 0.5535; 0.2478 0.7482 0.9587; 0.5008 0.5004 0.7950; 0.7589 0.2583 0.5535; 0.7490 0.7510 0.0414; 0.7595 0.7405 0.4494; 0.7518 0.2522 0.9587; 0.4972 0.4970 0.2026"}}, "notes_on_the_results": {"doubts": ["In r²SCAN+rVV10 and PBEsol a vibration that carries a dipole is so soft that the static permittivity along a (the most polarisable axis in PBEsol) is uncertain by more than 20%.", "The functionals differ more than twofold on the static permittivity along a (the most polarisable axis in PBEsol).", "In r²SCAN+rVV10, PBEsol and the LDA the cell is polar, so its permittivity may be a frozen ferroelectric's, and far from that at room temperature."]}, "run_times": ["a search with the learned potential PET-MAD (24 atoms): 70 s on 16 vCPUs (Intel Xeon).", "PBEsol relaxation in VASP, 4 runs (24 atoms): 155 to 373 s each on 16 vCPUs (AMD EPYC).", "PBEsol forces on displaced atoms in VASP, 4 runs (24 atoms): 673 to 1,150 s each on 16 vCPUs (AMD EPYC, Intel Xeon).", "r²SCAN+rVV10 relaxation in VASP (24 atoms): 1,050 s on 16 vCPUs (AMD EPYC).", "PBEsol permittivity and Born charges by perturbation theory in VASP, 2 runs (24 atoms): 989 to 1,003 s each on 16 vCPUs (AMD EPYC).", "r²SCAN+rVV10 forces on displaced atoms in VASP, 3 runs (24 atoms): 596 to 1,400 s each on 16 vCPUs (AMD EPYC).", "r²SCAN+rVV10 relaxation under constant forces in VASP (24 atoms): 1,147 s on 16 vCPUs (Intel Xeon).", "r²SCAN+rVV10 levels on a fine mesh in VASP (24 atoms): 759 s on 16 vCPUs (AMD EPYC).", "PBEsol relaxation under constant forces in VASP (24 atoms): 390 s on 16 vCPUs (AMD EPYC).", "PBEsol levels on a fine mesh in VASP, 2 runs (24 atoms): 216 to 336 s each on 16 vCPUs (AMD EPYC, Intel Xeon).", "LDA relaxation in VASP (24 atoms): 231 s on 16 vCPUs (AMD EPYC).", "LDA forces on displaced atoms in VASP (24 atoms): 716 s on 16 vCPUs (AMD EPYC).", "LDA permittivity and Born charges by perturbation theory in VASP (24 atoms): 776 s on 16 vCPUs (Intel Xeon).", "LDA relaxation under constant forces in VASP (24 atoms): 200 s on 16 vCPUs (AMD EPYC).", "LDA levels on a fine mesh in VASP (24 atoms): 216 s on 16 vCPUs (Intel Xeon).", "HSE06 single point in VASP (24 atoms): 619 s on 32 vCPUs (AMD EPYC).", "dielectric-dependent hybrid single point in VASP (24 atoms): 656 s on 32 vCPUs (AMD EPYC)."]}